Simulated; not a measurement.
{"subject": "Segregation of Hf to the coincidence interface of Mo(110) with Ta-terminated WC-type TaN(0001)", "series": ["Guests at the coincidence interface of Mo(110) with Ta-terminated WC-type TaN(0001), in which the guest changes", "Hf at the interfaces of Mo (bcc), in which the other material or the faces that meet changes"], "method": "Plane-wave PAW r²SCAN, at a cutoff of 510 eV, with no spin–orbit coupling, zero-point energy or entropy. The periodic cell has 188 sites and one guest for every 1.05 nm² of the interface, 7.7 Å from its images. Its size is fixed, and its second interface, whose atoms are held, is 13.5 Å away across the Mo. The learned potential PET-MAD proposed forms at the interface from 45 starts. r²SCAN relaxed 10 of those forms, mostly the likeliest to be lowest. The perfect crystal, in a cell of 128 sites, was searched likewise. The starts had the guest both on sites and in holes, and an atom that it replaces goes to the perfect crystal. A guest beside a vacancy wasn't tried, and a large one may lie lower there. Nor was it tried on the sites of the TaN or inside that, where it may lie lower. Relaxations ran to 0.015 eV/Å, looser than the program's default, on 3 k-points with a Gaussian smearing of 0.25 eV. Each energy is a single point on 23 k-points, at a smearing of 0.15 eV, with a search for lower electronic states, extrapolated to no smearing. In those the program solves a few k-points and interpolates to the rest, which isn't its default, and the search's trials take a coarser mesh. The other cells' meshes are about as dense. The other methods are such single points on r²SCAN's lowest structures, scaled to their own volume of Mo: PBEsol (480 eV, lengths × 0.9932) and RPBE (480 eV, lengths × 1.008). Neighbours are an element's atoms up to 1.25 times as far as its nearest. A segregation energy is a form's energy less that of the guest's lowest form in the perfect crystal, so a negative one means that the interface binds it. Whether the guest would dissolve or precipitate isn't tested.", "known_errors": "In our tests on 6 cases at interfaces, twice the area moved the lowest segregation energy by 0.04 eV on average (8% of the mean size, and at most 0.11 eV), and the change in the work of separation by 0.07 eV on average (8% of the mean size, and at most 0.18 eV). Harder searches on other potentials found a form over 0.05 eV lower, in the bulk or at the interface, in none of 20 random cases, and on the faces in 4 of 20. None of those tests had a compound wire or SiO2. ", "lab_check": "Too few measurements could be compared to pass or fail our segregation energies at interfaces. Against the only one, a loosely measured enthalpy at Al's interface with Al₂O₃, r²SCAN bound the guest too weakly, by 57% of the measured size.", "clean_interface": {"method": "r²SCAN", "surface_cells_of_wire_and_partner": [15, 14], "angle_between_their_shortest_lattice_vectors_deg": 0.4, "wire_strain_percent": 0, "partner_principal_strains_percent": [1.4, -0.7], "wire_thickness_A": 13.5, "partner_thickness_A": 11.0, "wire_atoms_in_a_full_layer": 15, "wire_atoms_added_at_the_interface": 0, "wires_outer_layers": [{"atoms": 15, "spacing_from_the_partners_first_layer_A": 2.37}], "pairs_across_the_interface": {"Mo-N": {"shortest_A": 3.87}, "Mo-Ta": {"shortest_A": 2.72, "within_3.89_A": {"pairs_per_nm2": 53.2, "mean_A": 3.09}}}, "work_of_separation_J_m2": 5.8, "work_of_parting_one_layer_within_the_wire_J_m2": 6.04, "found_by": "learned potentials' searches over translations and the number of the wire's atoms, with the lowest forms relaxed in r²SCAN. The orientation and termination were chosen, and the interface was kept sharp."}, "in_the_perfect_crystal": [{"form": "in place of Mo", "r²SCAN": {"site_without_the_guest": {"neighbours": "14 Mo at a mean 2.91 Å", "Voronoi_volume_A3": 15.6}, "guest_to_neighbours_A": {"Mo": [2.78, 2.78, 2.78, 2.78, 2.78, 2.78, 2.78, 2.78, 3.16, 3.16, 3.16, 3.16, 3.16, 3.16]}, "guest_Voronoi_volume_A3": 16.3, "largest_move_of_the_host_A": 0.05, "guest_Bader_charge_e": 1.18, "guest_Hirshfeld_moment_muB": 0.0}, "PBEsol": {"guest_Hirshfeld_moment_muB": 0.0}, "RPBE": {"guest_Hirshfeld_moment_muB": 0.0}}], "at_the_interface": [{"form": "in place of Mo, 3.4 Å from the plane (the tightest site)", "such_places_per_nm2": 0.95, "r²SCAN": {"site_without_the_guest": {"neighbours": "14 Mo at a mean 2.91 Å", "Voronoi_volume_A3": 15.6}, "guest_to_neighbours_A": {"Mo": [2.72, 2.78, 2.78, 2.78, 2.79, 2.79, 2.8, 2.8, 3.14, 3.15, 3.16, 3.17, 3.18, 3.18]}, "guest_Voronoi_volume_A3": 16.4, "largest_move_of_the_host_A": 0.06, "guest_Bader_charge_e": 1.19, "guest_Hirshfeld_moment_muB": 0.0, "segregation_energy_eV": 0.09}, "PBEsol": {"guest_Hirshfeld_moment_muB": 0.0}, "RPBE": {"guest_Hirshfeld_moment_muB": 0.0}}, {"form": "in place of Mo, 3.4 Å from the plane", "such_places_per_nm2": 0.95, "r²SCAN": {"site_without_the_guest": {"neighbours": "14 Mo at a mean 2.91 Å", "Voronoi_volume_A3": 15.7}, "guest_to_neighbours_A": {"Mo": [2.74, 2.78, 2.78, 2.78, 2.79, 2.79, 2.79, 2.8, 3.14, 3.15, 3.18, 3.18, 3.18, 3.19]}, "guest_Voronoi_volume_A3": 16.4, "largest_move_of_the_host_A": 0.06, "guest_Bader_charge_e": 1.18, "guest_Hirshfeld_moment_muB": 0.0, "segregation_energy_eV": 0.09}}, {"form": "in place of Mo, 3.4 Å from the plane", "such_places_per_nm2": 0.95, "r²SCAN": {"site_without_the_guest": {"neighbours": "14 Mo at a mean 2.92 Å", "Voronoi_volume_A3": 15.7}, "guest_to_neighbours_A": {"Mo": [2.75, 2.77, 2.77, 2.78, 2.78, 2.78, 2.8, 2.8, 3.14, 3.14, 3.18, 3.18, 3.19, 3.2]}, "guest_Voronoi_volume_A3": 16.4, "largest_move_of_the_host_A": 0.06, "guest_Bader_charge_e": 1.18, "guest_Hirshfeld_moment_muB": 0.0, "segregation_energy_eV": 0.1}}, {"form": "in place of Mo, 1.2 Å from the plane", "such_places_per_nm2": 0.95, "r²SCAN": {"site_without_the_guest": {"neighbours": "10 Mo at a mean 2.91 Å and 3 Ta at a mean 2.99 Å", "Voronoi_volume_A3": 16.5}, "guest_to_neighbours_A": {"Mo": [2.76, 2.77, 2.79, 2.8, 2.82, 2.83, 3.14, 3.18, 3.2, 3.22], "Ta": [2.82, 2.94, 3.26]}, "guest_Voronoi_volume_A3": 17.3, "largest_move_of_the_host_A": 0.1, "guest_Bader_charge_e": 1.15, "guest_Hirshfeld_moment_muB": 0.0, "segregation_energy_eV": 0.12}}, {"form": "in place of Mo, 1.2 Å from the plane", "such_places_per_nm2": 0.95, "r²SCAN": {"site_without_the_guest": {"neighbours": "10 Mo at a mean 2.90 Å and 3 Ta at a mean 2.98 Å", "Voronoi_volume_A3": 16.3}, "guest_to_neighbours_A": {"Mo": [2.75, 2.76, 2.77, 2.79, 2.81, 2.83, 3.14, 3.18, 3.2, 3.21], "Ta": [2.81, 3.01, 3.15]}, "guest_Voronoi_volume_A3": 17.2, "largest_move_of_the_host_A": 0.1, "guest_Bader_charge_e": 1.14, "guest_Hirshfeld_moment_muB": 0.0, "segregation_energy_eV": 0.13}}, {"form": "in place of Mo, 1.2 Å from the plane (the roomiest site)", "such_places_per_nm2": 0.95, "r²SCAN": {"site_without_the_guest": {"neighbours": "10 Mo at a mean 2.92 Å and 4 Ta at a mean 3.14 Å", "Voronoi_volume_A3": 16.6}, "guest_to_neighbours_A": {"Mo": [2.79, 2.79, 2.8, 2.8, 2.81, 2.82, 3.16, 3.17, 3.21, 3.22], "Ta": [2.85, 2.89, 3.39, 3.51]}, "guest_Voronoi_volume_A3": 17.4, "largest_move_of_the_host_A": 0.13, "guest_Bader_charge_e": 1.15, "guest_Hirshfeld_moment_muB": 0.0, "segregation_energy_eV": 0.16}}], "lowest_form": {"segregation_energy_eV": {"r²SCAN": 0.09, "PBEsol": 0.1, "RPBE": 0.1}, "agreement": "The methods agree on the sign. In r²SCAN, PBEsol and RPBE the guest prefers the bulk. They span 0.01 eV, or 10% of the largest."}, "cohesion": {"method": "The cell is parted between its two materials by 13 Å of vacuum, with a dipole correction, and relaxed. The change in the work of separation is the guest's energy on the faces less that in its lowest form at the interface (Rice and Wang's measure), so a positive one strengthens it and a negative one embrittles it. This is ideal brittle parting, with no plasticity, and it matters only as far as the guest gathers there. r²SCAN relaxed 4 of the potential's forms on the faces. The two materials stay joined at the cell's second interface.", "lab_check": "This sort missed its lab check, of the sign of a guest's effect on adhesion. With the guest in the lowest form that counted on either face, r²SCAN (in some cases r²SCAN+rVV10) had the right sign in 12 of 13 cases where it lowers a measured adhesion, and in 6 of 11 where it raises one (3 of 11 before we found values on oxides' faces unsound, and stopped counting them). With the guest kept on the wire's face those were 9 of 13 and 9 of 11. Most of the measurements are loose, and a bare face can be far more reactive than a real one.", "doubts": ["Some of these results are doubtful; see the notes after them."], "with_the_guest_on_the_face_of_the_wire": {"form": "in place of Mo, 0.3 Å beyond the outermost plane of the face of Mo", "r²SCAN": {"site_without_the_guest": {"neighbours": "10 Mo at a mean 2.87 Å"}, "guest_to_neighbours_A": {"Mo": [2.82, 2.83, 2.84, 2.84, 2.89, 2.89, 3.16, 3.16, 3.25, 3.25]}, "largest_move_of_the_host_A": 0.11, "guest_Bader_charge_e": 1.04, "guest_Hirshfeld_moment_muB": 0.0, "change_in_work_function_eV": -0.03, "segregation_energy_eV": -0.71}, "PBEsol": {"guest_Hirshfeld_moment_muB": 0.0}, "RPBE": {"guest_Hirshfeld_moment_muB": 0.0}, "change_in_work_of_separation_eV_per_guest": {"r²SCAN": -0.8, "PBEsol": -0.83, "RPBE": -0.77}, "at_this_coverage": {"r²SCAN": {"J_m2": -0.12, "percent_of_the_clean_work": -2.1}}, "agreement": "The methods agree on the sign. In r²SCAN, PBEsol and RPBE it lowers the work of separation of the interface. They span 0.06 eV, or 7% of the largest."}, "with_the_guest_on_the_face_of_the_other_material": {"form": "added, 2.1 Å beyond the outermost plane of the face of TaN", "r²SCAN": {"guest_to_neighbours_A": {"Ta": [2.76, 2.78, 2.78]}, "largest_move_of_the_host_A": 0.06, "guest_Bader_charge_e": 0.27, "guest_Hirshfeld_moment_muB": 1.08, "change_in_work_function_eV": -1.02, "segregation_energy_eV": 0.56}, "PBEsol": {"guest_Hirshfeld_moment_muB": 0.87}, "RPBE": {"guest_Hirshfeld_moment_muB": 0.97}, "change_in_work_of_separation_eV_per_guest": {"r²SCAN": 0.47, "PBEsol": 0.9, "RPBE": 0.56}, "at_this_coverage": {"r²SCAN": {"J_m2": 0.07, "percent_of_the_clean_work": 1.2}}, "agreement": "The methods agree on the sign. In r²SCAN, PBEsol and RPBE it raises the work of this parting, which isn't the easiest. They span 0.43 eV, or 48% of the largest."}, "notes_on_the_results": {"doubts": ["In r²SCAN, on the faces, the cell without the guest is magnetic, which may be an artefact."]}}, "structure": {"about": "The lowest form at the interface, relaxed in r²SCAN, in Å, from the guest outwards. The interface is normal to z.", "cell": [[0.0, 7.718, 0.0], [-13.643, 0.0, 0.0], [-0.869, -1.413, 24.556]], "atoms": "Hf 0.00 0.00 0.00; Mo -0.95 -1.20 2.25; Mo 2.78 -0.03 0.00; Mo -0.93 2.62 -0.02; Mo 0.94 -2.62 0.01; Mo 0.93 1.29 -2.29; Mo -2.79 0.00 -0.05; Mo -0.92 -1.32 -2.29; Mo 0.91 1.35 2.28; Mo 1.82 2.57 0.01; Mo -1.82 1.37 2.18; Mo -1.82 -2.58 -0.03; Mo -1.82 1.27 -2.27; Mo 1.83 -1.29 2.25; Mo 1.82 -1.31 -2.25; Mo -0.01 -3.77 2.24; Mo -3.65 -1.29 2.18; Mo 3.66 1.19 2.24; Mo 0.00 3.85 -2.25; Mo 3.63 1.26 -2.26; Mo -3.66 2.57 -0.06; Mo 3.64 -2.61 -0.01; Mo -3.64 -1.31 -2.27; Mo 0.01 -0.01 -4.50; Ta -0.10 0.29 4.57; Mo -2.74 -3.82 2.16; Mo 4.54 2.54 -0.03; Mo 2.73 3.84 -2.25; Mo -4.57 1.26 2.20; Mo -2.74 3.83 -2.27; Mo 4.54 -1.32 -2.27; Mo -0.91 2.56 -4.49; Ta 0.87 -2.43 4.57; Mo -4.57 -2.60 -0.08; Mo -4.56 1.27 -2.28; Mo -2.73 -0.02 -4.49; Mo 4.57 -1.42 2.22; Mo 0.92 -2.59 -4.50; Mo 2.73 -0.02 -4.52; Mo 2.75 -3.91 2.25; Ta 2.80 -0.11 4.58; Ta -2.06 -1.94 4.57; Mo 5.44 -0.05 -0.04; Mo -5.46 -0.03 -0.08; Mo 1.82 2.55 -4.50; Mo -1.81 -2.59 -4.48; Ta 1.83 2.59 4.57; Ta -3.05 0.86 4.58; Ta -1.08 3.02 4.56; N 1.18 -0.72 6.05; N -1.75 -0.21 6.02; Mo -3.65 2.55 -4.49; Mo 3.63 -2.60 -4.51; N 0.20 2.01 6.04; Ta 3.76 -2.80 4.57; N -0.77 -2.96 6.03; Mo 6.35 1.17 2.14; Mo -6.38 2.52 -0.06; Mo 6.35 1.26 -2.27; Mo -6.39 -1.36 2.14; Mo 6.36 -2.62 -0.05; Mo 4.53 2.55 -4.51; Mo -0.91 -1.29 -6.71; Mo -4.56 -2.59 -4.49; Ta -5.02 -1.21 4.59; Mo -6.39 -1.31 -2.27; Mo 0.92 1.29 -6.73; Ta 4.73 2.21 4.57; Mo 5.46 3.73 2.17; N 3.13 1.54 6.05; Mo 5.44 3.83 -2.27; Mo -1.82 1.28 -6.69; Mo -5.47 3.83 -2.27; Mo 5.44 -0.03 -4.51; Mo -5.48 -3.91 2.18; Mo -5.47 -0.03 -4.49; N -2.73 2.57 6.03; Mo 1.82 -1.29 -6.75; N 2.15 -3.45 6.05; Ta -4.04 -4.04 4.59; Ta 5.70 -0.53 4.57; N 4.10 -1.19 6.05; N -3.71 -2.36 6.04; Ta -0.13 0.38 7.46; N -4.69 0.44 6.05; Mo -3.64 -1.32 -6.68; Ta -5.99 1.61 4.59; Mo 0.01 3.86 -6.72; Mo 3.63 1.27 -6.76; Ta 0.84 -2.37 7.47; Ta -2.08 -1.82 7.46; Ta 2.79 -0.13 7.47; Ta 1.82 2.61 7.47; Ta -3.06 0.95 7.46; Ta -1.11 3.13 7.46; Mo -2.73 3.84 -6.68; Mo -4.55 1.24 -6.69; Mo 6.35 -2.61 -4.51; Mo -6.39 2.54 -4.50; Mo 2.73 3.85 -6.76; Mo 4.54 -1.32 -6.76; N 6.03 1.04 6.06; N 5.07 -3.93 6.06; Ta 3.76 -2.87 7.47; N -5.67 3.22 6.06; Mo 0.00 0.09 -8.93; Ta -6.97 -3.31 4.58; N 1.17 -0.71 8.91; Ta -5.01 -1.22 7.47; N -1.76 -0.16 8.91; Ta 4.74 2.11 7.47; N 0.19 2.04 8.91; N -6.64 -1.72 6.06; Mo -0.90 2.62 -8.90; Mo 6.35 1.24 -6.73; Mo 0.90 -2.48 -8.96; Mo -2.74 -0.03 -8.94; Mo -6.38 -1.34 -6.72; Ta -4.03 -4.00 7.46; Mo 2.73 0.03 -8.99; N -0.78 -2.92 8.91; Ta 5.71 -0.64 7.47; Mo -5.46 3.81 -6.71; Mo -1.82 -2.57 -8.91; Mo 5.44 3.82 -6.74; Mo 1.81 2.64 -8.98; N 3.12 1.53 8.91; N -2.73 2.60 8.91; Ta -5.98 1.55 7.47; N 2.14 -3.45 8.91; N 4.09 -1.22 8.91; N -3.71 -2.34 8.90; Mo -3.65 2.53 -8.93; Mo 3.65 -2.60 -8.99; N -4.68 0.43 8.91; Mo -4.57 -2.64 -8.90; Ta -0.13 0.38 10.36; Mo 4.56 2.50 -8.99; Mo -5.48 -0.10 -8.89; Mo 5.47 -0.11 -8.97; Ta 0.84 -2.37 10.35; Ta -2.08 -1.82 10.35; Ta 2.79 -0.13 10.35; Ta -6.96 -3.40 7.47; N 6.04 1.01 8.91; Ta 1.82 2.60 10.35; Ta -3.06 0.95 10.35; Ta -1.11 3.13 10.35; N 5.06 -3.96 8.91; N -5.66 3.20 8.91; Mo -6.37 2.44 -8.91; N -6.63 -1.75 8.91; Mo 6.38 -2.71 -8.95; Ta 3.76 -2.87 10.35; Ta -1.21 -0.50 -11.32; Ta 0.76 1.67 -11.30; Ta 1.74 -1.05 -11.31; Ta -5.01 -1.22 10.34; Ta 4.74 2.10 10.35; Ta -2.19 2.32 -11.33; Ta -4.03 -3.99 10.35; Ta 5.71 -0.65 10.35; N 1.18 -0.74 11.78; N -1.76 -0.20 11.79; N 0.20 2.00 11.79; Ta 3.67 1.26 -11.31; Ta -3.17 -2.57 -11.33; Ta -5.98 1.55 10.35; Ta -4.15 0.25 -11.33; Ta -0.22 4.43 -11.31; N -0.78 -2.96 11.79; N 3.12 1.52 11.77; Ta 2.71 3.96 -11.31; Ta 4.63 -1.43 -11.31; N -2.74 2.59 11.78; N 2.15 -3.47 11.77; N 4.10 -1.20 11.76; N -3.72 -2.33 11.76; N -4.70 0.45 11.76; Ta -5.12 3.05 -11.33; Ta -6.96 -3.40 10.35; Ta -6.10 -1.88 -11.32; Ta 6.57 0.87 -11.31; Ta 5.60 3.59 -11.31; N 6.04 1.04 11.76; N 5.07 -3.94 11.76; N -6.64 -1.72 11.76; N -5.67 -4.48 11.76"}, "run_times": ["relaxations with the learned potential PET-MAD, which propose the guest's sites, 3 runs (128 to 188 atoms): 131 to 259 s each on 16 vCPUs (AMD EPYC).", "r²SCAN relaxation, 4 runs (128 to 129 atoms): 151 to 1,557 s each on 8 vCPUs (AMD EPYC, Intel Xeon).", "r²SCAN single point, with a search for lower electronic states, in the DFT code, 2 runs (128 to 188 atoms): 35 to 348 s each on one H200.", "r²SCAN single point, with a search for lower electronic states, in the DFT code, 2 runs (128 to 188 atoms): 798 to 1,672 s each on 16 vCPUs (AMD EPYC, AMD EPYC 9755).", "PBEsol stresses of the perfect crystal, for its lattice, in the DFT code (1 atoms): 5 s on 16 vCPUs (AMD EPYC).", "PBEsol single point, with a search for lower electronic states, in the DFT code, 5 runs (128 to 189 atoms): 31 to 55 s each on one H100.", "PBEsol single point, with a search for lower electronic states, in the DFT code (128 atoms): 269 s on 16 vCPUs (AMD EPYC).", "RPBE stresses of the perfect crystal, for its lattice, in the DFT code (1 atoms): 4 s on 16 vCPUs (AMD EPYC).", "RPBE single point, with a search for lower electronic states, in the DFT code, 5 runs (128 to 189 atoms): 26 to 78 s each on one H100.", "RPBE single point, with a search for lower electronic states, in the DFT code (128 atoms): 164 s on 16 vCPUs (AMD EPYC).", "r²SCAN relaxation, 13 runs (188 atoms): 199 to 840 s each on 16 vCPUs (AMD EPYC, AMD EPYC 9755, Intel Xeon, Intel Xeon 6975P-C).", "r²SCAN single point, with a search for lower electronic states, in the DFT code, 10 runs (188 to 189 atoms): 60 to 394 s each on one H100.", "PBEsol single point, with a search for lower electronic states, in the DFT code, 2 runs (188 atoms): 36 to 40 s each on one H200.", "RPBE single point, with a search for lower electronic states, in the DFT code, 2 runs (188 atoms): 43 to 45 s each on one H200.", "r²SCAN relaxation, 6 runs (188 to 189 atoms): 21 to 75 s each on one H100."]}